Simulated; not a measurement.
{"formula": "Ga3HfCl7", "space_group": "Cm", "property": "relaxed structure and formation energy", "method": {"name": "r²SCAN+rVV10", "program": "dft"}, "notes": ["The values with spin–orbit coupling rest on a further run, with no atom moved. All the others leave it out.", "The hull is built from a list of measured and predicted phases of these elements, in the same method. Most of those were relaxed by a learned potential and then loosely by DFT, which in a few left the potential's cell as it was.", "In our tests the cohesive energies of 22 transition metals missed by 0.4 eV per atom on average, and a compound carries its elements' errors in proportion.", "A label such as Ga1 counts that element's sites, in the structure's order.", "Our list of phases has no other structure of this formula, so none was compared.", "The gap of a halide in r²SCAN+rVV10 is typically 25 to 35% too narrow, by our tests."], "caution": "Some of these results are doubtful; see the notes after them.", "structure": {"cell": {"a": 9.758, "b": 9.741, "c": 6.732, "beta": 113.3}, "sites": [["Ga", "2a", 0, 0, 0], ["Ga", "4b", -0.0467, 0.2374, 0.548], ["Hf", "2a", 0.4452, 0, 1.0536], ["Cl", "2a", -0.0562, 0, 0.3174], ["Cl", "2a", 0.3016, 0, 0.2926], ["Cl", "2a", 0.5864, 0, 0.8299], ["Cl", "4b", 0.1065, 0.3211, 0.2905], ["Cl", "4b", 0.2779, 0.1803, 0.8432]], "relaxed_in": "r²SCAN+rVV10", "before_relaxation": {"source": "a calculated one from the Alexandria database", "space_group": "Cm", "cell": {"a": 10.31, "b": 9.773, "c": 7.455, "beta": 116.32}, "sites": [["Ga", "2a", 0, 0, 0], ["Ga", "4b", 0.0101, 0.2654, 0.4771], ["Hf", "2a", 0.4929, 0, 0.9897], ["Cl", "2a", 0.0046, 0, 0.3399], ["Cl", "2a", 0.3474, 0, 0.182], ["Cl", "2a", 0.6503, 0, 0.8212], ["Cl", "4b", 0.146, 0.3203, 0.2255], ["Cl", "4b", 0.3435, 0.181, 0.7697]]}}, "values": {"formation_energy_eV_per_atom": -1.417, "energy_above_hull_meV_per_atom": 83, "cohesive_energy_eV_per_atom": 3.69, "band_gap_eV": 2.91, "gap_is_direct": false, "least_direct_gap_eV": 2.97, "density_g_per_cm3": 3.59, "volume_Å3_per_atom": 26.71, "magnetic_order": "none", "formation_energy_with_spin_orbit_eV_per_atom": -1.415, "band_gap_with_spin_orbit_eV": 2.86, "least_direct_gap_with_spin_orbit_eV": 2.95, "dimensions_of_bonding": 3, "is_polar": true, "nearest_neighbours_Å": {"Ga–Cl": 2.41, "Hf–Cl": 2.41}, "neighbours": {"Ga1": "2 Cl at 2.41 and 2.82 Å (85° apart) [6 more Cl at 3.62 to 3.72 Å]", "Ga2": "7 Cl at 2.77 to 3.20 Å", "Hf": "6 Cl at 2.41 to 2.52 Å [HfCl₆ octahedron]", "Cl1": "3 Ga (1 at 2.41 and 2 at 2.77 Å)", "Cl2": "1 Hf at 2.52 Å and 3 Ga (1 at 2.82 and 2 at 3.11 Å)", "Cl3 and Cl5": "1 Hf at 2.41 to 2.43 Å and 2 Ga at 3.05 to 3.20 Å", "Cl4": "1 Hf at 2.46 Å and 2 Ga at 2.82 and 3.18 Å"}, "shortest_distances_of_other_pairs_Å": {"Ga–Ga": 3.7}, "lowest_mixture_of_other_formulas": [{"formula": "HfCl4", "space_group": "P2/c", "share_of_atoms": 0.455, "formation_energy_eV_per_atom": -2.168, "structure_is_from": "the Materials Project"}, {"formula": "GaCl2", "space_group": "C2/m", "share_of_atoms": 0.409, "formation_energy_eV_per_atom": -1.258, "structure_is_by_analogy": true}, {"formula": "Ga", "share_of_atoms": 0.136}], "energy_above_that_mixture_meV_per_atom": 83}, "notes_on_the_results": {"notes": ["DFT reaches this structure both by itself and after a learned potential has taken the relaxation's first steps. No distortion of lower symmetry was looked for, except any that an order of spins or orbitals brings, so the crystal may be unstable against one.", "The crystal's relaxation moved far from the starting structure.", "Through its 2 Cl, Ga1 shares corners with 4 Ga (Ga–Cl–Ga 122°) and 1 Hf. Through its 7 Cl, Ga2 shares edges with 3 Ga and 2 Hf, and corners with 3 Ga and 2 Hf. Through its 6 Cl, Hf shares edges with 4 Ga, and corners with 5 Ga.", "The crystal's strongest bonds, judged by their lengths, formed chains before its relaxation, and now form a three-dimensional network. A bond that joins them, Ga–Cl, has shortened from 3.22 to 2.82 Å.", "The formation energy is relative to α-Ga, hcp Hf and Cl₂ molecules.", "The GaCl₂ in the mixture lies 30 meV per atom below a measured form, which is in space group Pnna (COD 2107309).", "No moments survive from a start with parallel spins.", "The band gap is indirect, from the zone-boundary point k = (0.5, 0.5, 0) to a point near k = (0.4, 0.53, −0.33). The least direct gap lies at the zone-boundary point k = (0.5, 0.5, 0). Here k is in the reciprocal axes of the conventional cell."], "on_the_method": {"known_error": "On compounds with a large volume per atom in our tests, it missed measured formation enthalpies by 0.06 eV per atom and volumes by 1.7% on average. Its competing phases and elements may have used any of our builds. Put on one zero, their energies agreed within 0.13 meV per atom in nine of ten, but about one magnetic run in fifty ended in another state."}}, "run_times": {"relaxation_and_ground_state": ["The learned potential PET-MAD, first guess at the structure, which DFT may not use (11 atoms): 19 s on 4 vCPUs (AMD EPYC).", "r²SCAN+rVV10 single point, 3 runs (11 atoms): from 12 s (24 k-points) to 26 s (36 k-points, spin-polarised) on 4 vCPUs (Intel Xeon), summing to 62 s.", "r²SCAN+rVV10 relaxation, 2 runs (11 atoms): 9 s (147 k-points, 2 steps) and 14 s (36 k-points, 10 steps) on 16 vCPUs (Intel Xeon).", "r²SCAN+rVV10 relaxation, 2 runs (11 atoms): 17 s (24 k-points, 2 steps) and 43 s (18 k-points, 9 steps) on 4 vCPUs (Intel Xeon).", "r²SCAN+rVV10 single point with band energies, 2 runs (11 atoms, 36 k-points): 10 s (bands at 54 k-points) and 14 s (bands at 90 k-points) on 16 vCPUs (Intel Xeon).", "r²SCAN+rVV10+SOC single point with band energies (11 atoms, 24 k-points, bands at 12 k-points): 15 s on 16 vCPUs (Intel Xeon).", "Together these used 26 vCPU-minutes."]}}